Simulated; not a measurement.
{"material": "amorphous SiO₂/largely crystalline HfO₂ with an oxide layer of 75% La and 25% P", "family": "dipole layers between amorphous silica and largely crystalline hafnia", "design": {"dopant": "La", "codopant": "P", "share": 25}, "added_cations_1e14_per_cm2": {"La": 5.44, "P": 1.81}, "method": "Learned potentials made this structure. NEP89 quenched the two films, and PET-MAD relaxed them, and then, with every mass set to 25 u, melted the middle of the stack at 5000 K, held it at 3200 K for 4.5 ps, cooled it to 1400 K in 9 ps and then to 100 K, and relaxed it. r²SCAN at 500 eV (PAW, Γ point, dipole correction) then relaxed it for up to 12 steps, towards 0.12 eV/Å. Atoms tagged 0 stayed where the potentials put them, and those tagged 2 moved as one body. The undoped stacks' and crystalline oxides' values were calculated beforehand in the DFT code, with the same PAW files. A threshold shift is the vacuum step of a blank, which is the same stack with a layer of HfO₂, less this stack's. In trials with P alone, no chain of bonds joined the silica to the hafnia in 3 of 16 cells. The shift of such a cell is that of two separate faces with the oxide between them, and not of a bonded gate stack.", "check_against_measurements": "This method missed its check: for six elements, differences between mean shifts were 0.32 V off, where 0.25 was allowed and predicting no change gives 0.44. That supports a large change's direction, and not its size. The other quantities are unchecked. No measured shift was compared for P.", "limits": "There is no silicon channel, gate metal or fixed charge, and the layer was put at the interface by hand. The potentials have no explicit long-range electrostatics. PET-MAD's energies favour large dipoles more than r²SCAN's do, so it probably exaggerates differences between layers. The slab's free faces can set its gap. The melt's height is fixed by an assumed volume for each oxide, which the added thickness mostly repeats.", "note": "This is one small glass. Its step scatters from glass to glass by 0.6 to 1.2 V, depending on the layer, so only the mean of many is a prediction. A state's shares are as the DFT code divides it among the atoms, and another division would give other shares.", "zero_of_the_shifts": "The blank only adds HfO₂ to HfO₂, which should shift nothing, yet its vacuum step lies 0.26 ± 0.05 V from that of the stack with no layer, for an unknown cause. So the zero of these shifts is unsure by about that much, and those from the blank were mostly more negative than the measured ones.", "threshold_shift_of_all_cells_V": {"mean": -0.515, "standard_error": 0.074, "cells": 128, "mean_from_the_stack_with_no_layer": -0.25}, "r2SCAN": {"vacuum_step_hafnia_less_silica_eV": -1.407, "slab_gap_eV": 4.146, "highest_filled_state_shares": {"O": 0.94, "Si": 0.0, "Hf": 0.04, "La": 0.01, "P": 0.0}, "lowest_empty_state_shares": {"O": 0.39, "Si": 0.0, "Hf": 0.6, "La": 0.01, "P": 0.0}, "threshold_shift_V": 0.64, "largest_force_left_eV_per_angstrom": 0.085, "dopants": {"La": {"effective_coordination_number": 5.81, "oxygen_bond_angstrom": 2.441, "share_of_its_oxygens_on_Si": 0.21, "share_of_its_oxygens_on_Hf": 0.71}, "P": {"effective_coordination_number": 3.96, "oxygen_bond_angstrom": 1.54, "share_of_its_oxygens_on_Si": 0.0, "share_of_its_oxygens_on_Hf": 0.5}}, "Si_O_Si_bridges": 45, "oxygens_on_one_Si": 6, "O_O_bonds": 0}, "structure_from_the_learned_potentials": {"cell_angstrom": [10.5, 10.5, 30.0], "elements": "O Si Si O O Si Si O O Si O O O O O O Si Si O O O O O Si O O O O O Si O O Si Si Si O O O O O Si O Si O O Si O Si O O O O O O Si Si Si O Si O Si O O O O O Si Si Si O O O O O Hf O O O O O Hf O Hf O Hf O O O O Hf O O O O O Hf O Hf Hf O Hf O O Hf Hf O O O O Hf O O Hf O O Hf Hf O Hf Hf O Hf Hf O O O Hf O O O O Hf O Hf O O Hf Hf O O O O O O O La O O P P La O La La O O O O O O O O O O La La", "tags": "1000100101101101111100110000111110100111001011001001100111001011001001112222122121212212112222211222212112121122122112121111112121122112221111111111111111111111111111", "positions_angstrom": [[0.652, 3.954, 10.412], [0.858, 0.258, 6.61], [0.683, 7.931, 6.263], [0.767, 7.976, 7.893], [6.966, 2.217, 12.736], [5.648, 7.048, 6.517], [1.409, 3.101, 6.676], [2.837, 2.306, 16.195], [6.904, 7.275, 5.465], [2.978, 1.583, 12.075], [0.228, 9.45, 12.133], [8.52, 2.298, 8.138], [4.441, 2.199, 11.802], [5.688, 0.036, 11.911], [2.857, 6.079, 7.982], [2.756, 10.492, 12.237], [2.697, 6.447, 12.211], [5.944, 1.628, 11.679], [9.055, 7.471, 11.298], [1.949, 9.013, 10.194], [10.346, 3.455, 6.417], [1.143, 9.414, 5.729], [2.502, 2.202, 13.479], [9.476, 9.026, 11.182], [4.306, 6.373, 5.861], [8.108, 4.556, 6.916], [7.948, 8.412, 7.549], [8.141, 2.042, 5.665], [8.109, 9.794, 11.602], [7.662, 2.602, 9.484], [9.266, 5.027, 11.67], [2.332, 6.377, 10.611], [5.462, 6.564, 11.352], [8.178, 8.204, 5.929], [6.556, 9.435, 11.166], [1.36, 10.481, 8.133], [1.685, 6.778, 5.735], [2.138, 1.944, 10.732], [6.446, 9.39, 9.556], [2.394, 7.994, 12.625], [8.206, 0.493, 6.218], [6.148, 6.028, 7.665], [9.914, 3.542, 11.358], [6.993, 0.261, 7.313], [1.809, 5.469, 13.061], [1.838, 9.254, 11.805], [1.627, 2.932, 8.263], [8.802, 3.104, 6.742], [9.928, 9.373, 9.668], [5.395, 8.51, 7.246], [6.852, 3.969, 9.168], [8.835, 2.66, 10.586], [4.802, 6.378, 9.872], [9.749, 0.4, 6.733], [2.838, 5.842, 6.388], [1.959, 3.239, 9.792], [8.355, 6.093, 10.859], [6.872, 5.771, 11.431], [6.639, 9.308, 7.982], [1.596, 1.596, 6.042], [1.767, 2.212, 14.898], [2.412, 4.269, 6.103], [5.947, 8.06, 11.695], [6.524, 1.665, 10.129], [9.667, 7.594, 5.739], [8.064, 9.692, 5.224], [3.335, 5.768, 9.501], [0.899, 9.18, 8.984], [7.376, 5.182, 8.234], [8.376, 5.998, 9.238], [10.172, 2.978, 12.823], [3.288, 4.164, 9.763], [4.565, 6.582, 22.965], [4.235, 8.331, 24.776], [3.086, 10.082, 24.35], [7.044, 4.832, 24.73], [0.534, 4.836, 21.095], [9.488, 8.335, 24.773], [7.087, 10.085, 22.77], [10.39, 4.588, 17.166], [0.423, 1.332, 23.243], [8.892, 9.796, 15.183], [5.68, 4.831, 23.251], [2.93, 4.406, 20.591], [3.09, 3.082, 24.348], [1.792, 4.837, 24.726], [8.267, 7.716, 16.458], [7.092, 6.576, 22.768], [6.519, 6.453, 18.718], [5.187, 10.107, 20.415], [4.563, 3.082, 22.957], [4.561, 10.085, 22.965], [9.814, 6.586, 22.96], [1.79, 1.332, 24.716], [9.487, 4.837, 24.776], [1.969, 6.354, 20.521], [1.134, 8.321, 21.071], [8.343, 6.582, 24.353], [5.678, 1.334, 23.255], [9.485, 1.328, 24.772], [8.341, 3.083, 24.358], [9.645, 7.469, 14.364], [1.837, 3.086, 22.764], [2.042, 4.09, 17.056], [6.062, 2.928, 17.243], [7.093, 3.083, 22.772], [6.317, 3.078, 19.253], [9.813, 3.086, 22.968], [0.63, 1.24, 21.194], [1.775, 10.152, 20.6], [9.807, 10.082, 22.955], [7.046, 8.332, 24.722], [1.336, 3.073, 20.552], [1.837, 10.079, 22.763], [1.842, 6.582, 22.763], [7.65, 3.396, 20.708], [6.906, 6.708, 20.632], [4.232, 1.337, 24.776], [4.844, 6.179, 17.67], [3.089, 6.581, 24.351], [5.754, 4.733, 21.154], [3.118, 1.31, 18.058], [4.534, 3.223, 20.29], [2.872, 5.829, 16.862], [3.064, 1.662, 20.254], [8.436, 7.851, 20.184], [0.428, 4.836, 23.249], [0.608, 1.105, 15.081], [1.794, 8.334, 24.72], [8.904, 2.07, 20.235], [5.619, 8.302, 21.169], [8.341, 10.081, 24.352], [7.043, 1.336, 24.731], [0.038, 0.17, 16.947], [9.789, 2.109, 17.089], [4.234, 4.828, 24.771], [0.427, 8.336, 23.245], [5.675, 8.333, 23.252], [8.33, 5.179, 20.368], [5.597, 1.46, 21.153], [3.558, 6.746, 19.335], [0.9, 6.653, 18.894], [5.565, 4.685, 16.551], [5.014, 1.043, 17.746], [3.978, 3.401, 18.274], [2.392, 8.135, 17.586], [3.432, 9.789, 19.444], [2.133, 10.428, 17.007], [9.293, 3.513, 16.795], [9.334, 8.347, 15.546], [8.857, 10.256, 20.102], [1.264, 3.746, 15.196], [6.673, 9.853, 16.937], [8.574, 1.576, 14.119], [8.809, 10.182, 17.822], [6.643, 9.968, 19.246], [0.147, 8.574, 16.404], [4.744, 7.99, 16.95], [0.631, 10.242, 18.993], [1.458, 2.817, 18.564], [6.972, 1.617, 16.005], [8.972, 3.665, 15.298], [4.305, 6.14, 12.393], [8.065, 3.894, 17.613], [10.348, 5.227, 13.979], [9.135, 6.404, 18.425]]}, "structure_after_r2SCAN": {"cell_angstrom": [10.5, 10.5, 30.0], "elements": "O Si Si O O Si Si O O Si O O O O O O Si Si O O O O O Si O O O O O Si O O Si Si Si O O O O O Si O Si O O Si O Si O O O O O O Si Si Si O Si O Si O O O O O Si Si Si O O O O O Hf O O O O O Hf O Hf O Hf O O O O Hf O O O O O Hf O Hf Hf O Hf O O Hf Hf O O O O Hf O O Hf O O Hf Hf O Hf Hf O Hf Hf O O O Hf O O O O Hf O Hf O O Hf Hf O O O O O O O La O O P P La O La La O O O O O O O O O O La La", "tags": "1000100101101101111100110000111110100111001011001001100111001011001001112222122121212212112222211222212112121122122112121111112121122112221111111111111111111111111111", "positions_angstrom": [[0.623, 3.967, 10.41], [0.858, 0.258, 6.61], [0.683, 7.931, 6.263], [0.767, 7.976, 7.893], [6.954, 2.241, 12.755], [5.648, 7.048, 6.517], [1.409, 3.101, 6.676], [2.77, 2.407, 16.28], [6.904, 7.275, 5.465], [2.951, 1.631, 12.13], [0.224, 9.439, 12.133], [8.52, 2.298, 8.138], [4.427, 2.222, 11.861], [5.684, 0.06, 11.913], [2.857, 6.079, 7.982], [2.72, 10.539, 12.272], [2.69, 6.483, 12.212], [5.931, 1.657, 11.7], [9.053, 7.477, 11.307], [1.953, 9.04, 10.198], [10.346, 3.455, 6.417], [1.143, 9.414, 5.729], [2.474, 2.238, 13.547], [9.472, 9.034, 11.179], [4.306, 6.373, 5.861], [8.108, 4.556, 6.916], [7.948, 8.412, 7.549], [8.141, 2.042, 5.665], [8.105, 9.803, 11.586], [7.663, 2.604, 9.493], [9.238, 5.035, 11.668], [2.32, 6.41, 10.611], [5.446, 6.591, 11.35], [8.178, 8.204, 5.929], [6.55, 9.458, 11.166], [1.36, 10.481, 8.133], [1.685, 6.778, 5.735], [2.13, 1.99, 10.775], [6.446, 9.398, 9.554], [2.433, 8.038, 12.621], [8.206, 0.493, 6.218], [6.148, 6.028, 7.665], [9.897, 3.553, 11.376], [6.993, 0.261, 7.313], [1.769, 5.536, 13.062], [1.838, 9.286, 11.809], [1.627, 2.932, 8.263], [8.802, 3.104, 6.742], [9.928, 9.369, 9.666], [5.395, 8.51, 7.246], [6.852, 3.969, 9.168], [8.838, 2.66, 10.589], [4.786, 6.407, 9.869], [9.749, 0.4, 6.733], [2.838, 5.842, 6.388], [1.938, 3.257, 9.8], [8.344, 6.109, 10.851], [6.856, 5.801, 11.409], [6.639, 9.308, 7.982], [1.596, 1.596, 6.042], [1.72, 2.308, 14.965], [2.412, 4.269, 6.103], [5.928, 8.087, 11.698], [6.511, 1.687, 10.148], [9.667, 7.594, 5.739], [8.064, 9.692, 5.224], [3.321, 5.787, 9.508], [0.899, 9.18, 8.984], [7.376, 5.182, 8.234], [8.376, 6.005, 9.231], [10.152, 3.02, 12.854], [3.266, 4.186, 9.777], [4.543, 6.697, 23.105], [4.212, 8.446, 24.916], [3.064, 10.197, 24.49], [7.021, 4.947, 24.87], [0.486, 4.946, 21.227], [9.466, 8.45, 24.913], [7.064, 10.2, 22.91], [10.34, 4.728, 17.217], [0.4, 1.447, 23.384], [8.779, 9.88, 15.256], [5.657, 4.946, 23.391], [2.878, 4.535, 20.704], [3.067, 3.196, 24.488], [1.769, 4.952, 24.866], [8.204, 7.842, 16.594], [7.07, 6.691, 22.908], [6.419, 6.526, 18.86], [5.13, 10.221, 20.569], [4.54, 3.197, 23.097], [4.538, 10.2, 23.105], [9.791, 6.7, 23.1], [1.768, 1.447, 24.856], [9.465, 4.952, 24.916], [1.894, 6.477, 20.633], [1.079, 8.444, 21.215], [8.32, 6.697, 24.493], [5.655, 1.449, 23.395], [9.463, 1.443, 24.912], [8.318, 3.198, 24.498], [9.598, 7.536, 14.516], [1.815, 3.201, 22.904], [1.978, 4.196, 17.13], [6.015, 3.066, 17.328], [7.07, 3.197, 22.912], [6.258, 3.198, 19.342], [9.791, 3.201, 23.108], [0.597, 1.36, 21.331], [1.72, 10.271, 20.726], [9.784, 10.197, 23.095], [7.024, 8.447, 24.862], [1.29, 3.191, 20.673], [1.815, 10.194, 22.903], [1.819, 6.696, 22.903], [7.569, 3.478, 20.829], [6.83, 6.796, 20.761], [4.209, 1.451, 24.916], [4.77, 6.286, 17.765], [3.067, 6.696, 24.491], [5.7, 4.831, 21.291], [3.07, 1.442, 18.16], [4.471, 3.357, 20.385], [2.788, 5.941, 16.974], [3.016, 1.805, 20.354], [8.348, 7.934, 20.273], [0.406, 4.951, 23.389], [0.558, 1.204, 15.179], [1.771, 8.449, 24.86], [8.83, 2.163, 20.364], [5.59, 8.421, 21.311], [8.318, 10.196, 24.492], [7.021, 1.451, 24.871], [-0.012, 0.311, 17.084], [9.733, 2.26, 17.154], [4.211, 4.943, 24.911], [0.404, 8.45, 23.385], [5.653, 8.448, 23.392], [8.249, 5.261, 20.493], [5.564, 1.587, 21.284], [3.477, 6.879, 19.446], [0.812, 6.787, 19.027], [5.5, 4.802, 16.625], [4.95, 1.185, 17.793], [3.911, 3.539, 18.366], [2.324, 8.252, 17.702], [3.379, 9.925, 19.595], [2.06, 10.553, 17.152], [9.241, 3.66, 16.851], [9.262, 8.457, 15.66], [8.793, 10.347, 20.23], [1.218, 3.848, 15.24], [6.61, 9.976, 17.04], [8.529, 1.68, 14.233], [8.747, 10.332, 17.942], [6.553, 10.106, 19.369], [0.072, 8.734, 16.506], [4.677, 8.105, 17.075], [0.571, 10.35, 19.129], [1.399, 2.964, 18.677], [6.943, 1.748, 16.096], [8.918, 3.81, 15.354], [4.294, 6.154, 12.391], [8.017, 4.049, 17.673], [10.299, 5.311, 13.982], [9.045, 6.474, 18.539]]}, "run_times": ["melt and quench of 2 cells with the learned potential PET-MAD, 64 runs (166 atoms): 2,518 to 6,995 s each on 4 vCPUs (AMD EPYC, Intel Xeon).", "r²SCAN relaxation, 128 runs (166 atoms): 120 to 967 s each on 16 vCPUs (AMD EPYC, Intel Xeon).", "HSE06 single point, 4 runs (166 atoms): 465 to 1,938 s each on 16 vCPUs (AMD EPYC, Intel Xeon)."]}